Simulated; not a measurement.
{"formula": "Tb2Ru2O7", "space_group": "Fd-3m", "property": "vacancy", "of": {"defect": "Ru vacancy", "ends_as": "Tb on Ru's site beside a vacancy of Tb", "charge": 0}, "method": {"name": "r²SCAN supercell, relaxed in a fixed cell", "program": "our DFT code", "known_error": "In 25 pure metals the vacancy's energy was 0.3 eV from the measured one on average and up to 1.1 eV off, and five vacancies other than O's in compounds with a gap were 0.2 to 1.1 eV too low; no alloy or metallic compound was checked, and of magnetic compounds only two oxides, whose O vacancies were 0.3 and 0.9 eV too high."}, "notes": ["It is in an antiferromagnetic supercell of 88 atoms that repeats every 10.2 Å.", "The 4f electrons of Tb are held in the core, so a vacancy's electrons or holes can't change their number here. If they do in the real crystal, the vacancy takes less energy.", "In the compound the chemical potential of Ru is at most its element's, and wherever it is lower, the vacancy costs less by as much.", "Only the neutral defect was calculated, though in a crystal with a gap a charged one may cost less.", "The remaining notes are on the crystal's structure and ground state.", "Tb is calculated as trivalent, with its 4f electrons held in the core, so their moment and levels are left out. Its PAW file is pslibrary's, regenerated with an added f projector that was set by agreement with VASP.", "Tb's filled 4f level can really lie above the anions' bands, and narrow the gap greatly.", "r²SCAN can choose the wrong magnetic order, or give one to a crystal that really has none."], "caution": "The crystal's structure or ground state is in some doubt; see the notes after the results.", "values": {"formation_energy_with_its_atom_put_in_its_element_eV": 3.91, "the_same_with_no_atom_moved_eV": 6.81, "element_as": "hcp Ru (space group P6_3/mmc)", "change_of_net_moment_without_4f_moments_muB": 2.0}, "structure": {"origin_choice": 2, "cell": {"a": 10.173}, "sites": [["Tb", "16c", 0, 0, 0], ["Ru", "16d", 0.5, 0.5, 0.5], ["O", "8a", 0.125, 0.125, 0.125], ["O", "48f", 0.4143, 0.125, 0.125]], "relaxed_in": "r²SCAN", "starting_structure": "a calculated one from the Materials Project"}, "ground_state": {"method": "r²SCAN", "program": "our DFT code", "energy_above_hull_meV_per_atom": 0, "magnetic_order_without_4f_moments": "antiferromagnetic", "kind_of_order_is_decided_in_this_method": false}, "notes_on_the_results": {"notes": ["Relaxing moves the nearest atoms: 6 O by 0.19 Å outwards on average. One Tb atom moves into the empty site and leaves its own, so the defect is an antisite beside a vacancy of Tb. The distances that shorten by 0.4 Å or more, to under 3.6 Å, are 2 O–Tb from 4.10 to 2.21 Å and 2 O–Tb from 5.26 to 2.22 Å.", "The crystal's gap in r²SCAN is 0.13 eV, and the vacancy leaves 4.0 empty states in it, about 0.1 eV above the valence band.", "A learned potential (PET-OMat) gave DFT its first guess, and found no other low minimum by pushing the atoms around this vacancy. Nine further starting structures for DFT had a new bond or two between the vacancy's anions, or one anion moved into the empty site. Those gave no clearly lower form. The potential also relaxed nearby atoms of other elements into the empty site. Only its lowest result was a further starting structure for DFT, with one Tb moved in from 3.6 Å away. That led to the lowest form. No run began with a new bond between the anions around the site that the Tb left, which might lower the form with the moved Tb. A form with the site still empty could persist behind a barrier, which wasn't calculated. Such a search can miss a still lower form. Also relaxed: the same site from its first guess, 0.47 eV higher (its largest move is O's 0.17 Å); the same site from a starting structure with bonded anions, 3.22 eV higher (its largest move is O's 0.57 Å and its shortest new contact is O–O at 1.51 Å); the same site from a starting structure with bonded anions, 3.30 eV higher (its largest move is O's 1.06 Å and its shortest new contact is O–O at 1.48 Å); the same site from a starting structure with bonded anions, 5.90 eV higher; the same site from a starting structure with bonded anions, 6.31 eV higher. Part of that comparison is only on the relaxation's coarser k-points.", "The remaining notes are on the crystal's structure and ground state.", "The magnetic order is undecided, since the states that were compared may fill their orbitals differently.", "In its magnetic order, a distortion shifts atoms by up to 0.02 Å, which is averaged out in the structure that is given.", "Without a U, the gap in r²SCAN of a compound with moments on an open d shell can be several times too narrow.", "The ground state leaves out spin–orbit coupling, which is strong on Ru, and can change or remove the moments, and with them the order and any gap."]}, "run_times": {"this_property": ["The learned potential PET-OMat, relaxations of a supercell with a vacancy (87 atoms, 1 defect position): 1.8 min on 16 vCPUs (AMD EPYC).", "Our DFT code, r²SCAN relaxation in a fixed cell, 10 runs (87 atoms, 16 k-points, spin-polarised): from 86 s (7 steps) to 11 min (13 steps) on 16 vCPUs, summing to 58 min.", "Our DFT code, r²SCAN single point, 12 runs (spin-polarised): from 20 s (44 atoms, 32 k-points) to 3.9 min (87 atoms, 36 k-points) on 16 vCPUs, summing to 25 min.", "Our DFT code, r²SCAN relaxation in a fixed cell, 2 runs (16 k-points, spin-polarised): 5.1 min (87 atoms, 7 steps) and 6.3 min (88 atoms, 6 steps) on 16 vCPUs (Intel Xeon).", "Our DFT code, r²SCAN single point, 3 runs (87 atoms, spin-polarised): from 2.6 min (16 k-points) to 6.7 min (36 k-points) on 16 vCPUs (Intel Xeon), summing to 13 min.", "Together these used 29 vCPU-hours.", "Its runs, timed or not, include those on the perfect crystal, but not any shared ones behind its element's energy.", "Besides those, the learned potential PET-OMat, relaxations with an atom of another element moved into the empty site: 14 min on 16 vCPUs (AMD EPYC), for 64 vacancies at once."]}}